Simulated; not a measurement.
{"formula": "HgZnTe2", "space_group": "P-4m2", "property": "point defect", "of": {"defect": "interstitial Te"}, "method": {"name": "HSE06 supercell at one k-point, with the atoms held where r²SCAN+rVV10 left them after a search in PBEsol, and corrected for its size", "program": "VASP 6.6.1, with our DFT code for the band gap and the permittivities, and pydefect 0.10.1 for the correction"}, "notes": ["Each charge's spin was chosen at a k-point that splits degenerate levels, and in PBEsol unless another came close there, so a higher one may be the true one. Only its likeliest places were calculated, so a lower one may have been missed. Only the nearest neighbours are listed, so longer bonds may be left out.", "The remaining notes are on the crystal's structure and ground state.", "The ground state's two gaps alone don't show whether spin–orbit coupling has inverted the bands.", "Without spin–orbit coupling, a narrow gap in r²SCAN+rVV10 of a compound of Sb, Te, Hg or Tl can be too wide as well as too narrow.", "With spin–orbit coupling a gap in r²SCAN+rVV10 is usually too narrow, unless the bands are inverted, so it needn't be nearer the real one than the gap without."], "caution": "Some of these results are doubtful; see the notes after them.", "structure": {"cell": {"a": 4.439, "c": 6.341}, "sites": [["Hg", "1a", 0, 0, 0], ["Zn", "1c", 0.5, 0.5, 0.5], ["Te", "2g", 0, 0.5, 0.2717]], "relaxed_in": "r²SCAN+rVV10", "starting_structure": "a calculated one from the Materials Project"}, "values": {"host_band_gap_eV": 0.97, "stable_charges": [1, 0], "transition_levels": [{"charges": "+1/0", "above_valence_band_eV": 0.36, "below_conduction_band_eV": 0.61}]}, "ground_state": {"method": "r²SCAN+rVV10", "program": "our DFT code", "energy_above_hull_meV_per_atom": 11, "magnetic_order": "none"}, "notes_on_the_results": {"notes": ["Charges from +2 to −2 were calculated, in a supercell of 48 atoms whose images lie 11.8 Å apart. There, at one mean-value k-point, away from Γ, VASP relaxed 17 defect structures with PBEsol, and then, with r²SCAN+rVV10, the best at each charge that the defect held. A relaxation stops, often at its first step in the second functional, once it is predicted to gain under 4 meV more in the first or 8 meV in the second, and that gain is counted. One that runs out of steps may have up to 50 meV left. The size correction (after Kumagai and Oba) uses a static permittivity of 14.2 to 17.1 by axis. Across a direct gap of only 0.54 eV that permittivity may be too large, and so the correction too small.", "VASP then ran HSE06 on three of the defect's structures and on the perfect cell, with the atoms held. Those are the states that were stable in r²SCAN or might become so, and the hybrid hasn't tested any other charge. The valence-band top is the perfect cell's highest level, moved by r²SCAN's step from its k-point to the true top, and the gap of 1.0 eV is HSE06's by our DFT code. These values leave out spin–orbit coupling, which narrows the ground state's gap by 0.25 eV.", "As the Fermi level rises through the gap, the defect's charge goes from +1 to 0. (+1/0) lies 0.36 eV above the valence-band top and 0.61 eV below the conduction-band bottom. No negative state was found to be stable in the gap.", "Counting from the valence-band top, the study from r²SCAN+rVV10's energies, in the same gap, has (+1/0) at 0.35 eV.", "At a charge of 0, it has 1 Zn at 2.53 Å, 1 Te at 2.75 Å and 1 Hg at 2.97 Å, and one Te atom has moved 1.5 Å away from it. At a charge of +1, with one unpaired electron and 75% of the atoms' spin on two Te, it has 1 Zn at 2.57 Å, 1 Te at 2.71 Å and 1 Hg at 3.16 Å, and one Te atom has moved 1.5 Å away from it.", "At a charge of −2 at least one starting structure didn't settle, or rearranged the whole cell, and is left out.", "The remaining notes are on the crystal's structure and ground state.", "Another structure of this formula, one built by analogy in space group I-42d, lies 8 meV per atom below the crystal."], "on_the_method": {"known_error": "This sort of defect wasn't checked systematically, but donors' levels deeper than 0.1 eV were 0.3 eV from measured ones on average, and anion vacancies' 0.5 eV."}}, "run_times": {"this_property": ["Our DFT code, r²SCAN single point, 2 runs (4 atoms): 7 s (72 k-points) and 8 s (294 k-points) on 4 vCPUs (AMD EPYC).", "Our DFT code, r²SCAN single point with band energies, 2 runs (4 atoms, 245 k-points): 7 s (bands at 3 k-points) and 15 s (bands at 100 k-points) on 4 vCPUs (AMD EPYC).", "Our DFT code, HSE06 single point (4 atoms, 108 k-points): 26 s on 16 vCPUs (Intel Xeon).", "Our DFT code, r²SCAN single point with band energies (4 atoms, 245 k-points, bands at 4 k-points): 8 s on 4 vCPUs (Intel Xeon).", "Our DFT code, r²SCAN DFPT Γ-point phonons, permittivity and Born charges with their ground state (4 atoms, 294 k-points, further k-points of its own for the field's response): 88 s on 16 vCPUs (Intel Xeon).", "pydefect, finite-size charge corrections, 19 runs: 2 to 5 s each on 4 vCPUs, summing to 61 s.", "Its runs, timed or not, include those on the perfect crystal, and the semilocal search for the defect's structures."]}}